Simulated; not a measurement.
{"formula": "HfGa2", "space_group": "Cmmm", "property": "orbital make-up of the electronic states", "method": {"name": "r²SCAN, with Löwdin's projections of the states", "program": "our DFT code", "known_error": "In our tests on 61 crystals, our DFT code and VASP agreed within 0.05 eV on a centre and 1 point on a share nine times in ten, but another choice of orbitals often changes a share by 10 to 60% of itself, and typically moves a centre by 0.1 eV, or by 0.3 for an early metal's d and 0.7 for a metal's p."}, "notes": ["Our DFT code projects the states on free atoms' orbitals, made orthogonal by Löwdin's method, and our own script averages over energy, so counts and shares are approximate.", "A shell's centre is the mean energy of the middle 80% of its filled states, over all its element's atoms, and its marks are the means around their 10% and 90% points. Its count includes its share of the bonds, so a formally empty shell has one too.", "Energies are from the Fermi level, and states are counted down to −17 eV. A shell may have gaps between its marks, so its centre is a mean and needn't be a level. Weight in a distant band can pull a mark far out, and the centre too.", "Densities of states are of both spins, and are converged to about 5%, except beside narrow peaks and in dips. Those at the Fermi level are averaged over about 0.1 eV, so beside a steep edge they take in its tail.", "The rest of the states lies in shells that aren't named, such as most elements' outer s, or in no orbital, as between the atoms. Most metals' empty p shells aren't projected on, so their neighbours' counts and shares take in part of that weight.", "These states are calculated without spin–orbit coupling, which would split Hf 5d."], "structure": {"cell": {"a": 3.946, "b": 12.768, "c": 4.1}, "sites": [["Hf", "4i", 0, 0.3496, 0], ["Ga", "2a", 0, 0, 0], ["Ga", "2c", 0.5, 0, 0.5], ["Ga", "4j", 0, 0.1785, 0.5]], "relaxed_in": "r²SCAN", "starting_structure": "a calculated one from the Alexandria database"}, "values": {"filled_shells": {"Hf 5d": {"electrons_per_atom": 3.3, "centre_eV": -2.52, "lower_mark_eV": -6.7, "upper_mark_eV": -0.5}, "Ga 4s": {"electrons_per_atom": 1.0, "centre_eV": -6.74, "lower_mark_eV": -10.0, "upper_mark_eV": -2.7}, "Ga 4p": {"electrons_per_atom": 2.1, "centre_eV": -3.69, "lower_mark_eV": -8.5, "upper_mark_eV": -1.0}}, "states_at_the_fermi_level_per_eV_per_atom": 0.28, "mean_states_per_eV_per_atom_in_ranges_from_the_fermi_level": {"−1.5 to 0 eV": 0.41, "−0.3 to 0 eV": 0.36, "0 to 0.3 eV": 0.25, "0 to 1.5 eV": 0.33}, "shares_at_the_fermi_level_percent": {"Hf 5d": 60, "Ga 4p": 31, "Ga 4s": 5, "the rest": 4}, "states_at_the_fermi_level_per_eV_per_atom_of_its_element": {"Hf 5d": 0.51, "Ga 4s": 0.023, "Ga 4p": 0.13}}, "ground_state": {"method": "r²SCAN", "program": "our DFT code", "energy_above_hull_meV_per_atom": 0, "magnetic_order": "none"}, "notes_on_the_results": {"notes": ["Within 1.5 eV of the Fermi level the density of states, per eV and atom and averaged over about 0.1 eV, is highest (0.52) at the lower end of that range. Within 1.5 eV of the Fermi level it is lowest (0.20) at +0.40 eV."]}, "run_times": {"this_property": ["Our DFT code, r²SCAN single point with density of states (6 atoms, 900 k-points, 4,624-point k-mesh for the density of states): 28 s on 16 vCPUs (AMD EPYC)."]}}